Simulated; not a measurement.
{"formula": "Cu3SiO4", "space_group": "I-42m", "property": "plasma frequency and Fermi velocity", "method": {"name": "r²SCAN", "program": "The DFT code and BoltzTraP2 26.3.1", "known_error": "In our tests on 28 metals, its plasma frequencies missed the measured ones by 13% in the median and were mostly too high, most of all in the magnets Fe and FeSn, at 1.7 and 2.6 times the measured."}, "notes": ["BoltzTraP2 interpolated the bands from 528 irreducible k-points. The sums over the Fermi surface are at 300 K, without spin–orbit coupling. The plasma frequency is Drude's, unscreened. All electrons are taken to have one mean free path λ, which isn't calculated. Correlations that make electrons heavier are left out.", "These are the figures of the magnetic order that is given, and can change much with that order.", "The remaining notes are on the crystal's structure and ground state.", "r²SCAN binds monovalent Cu in oxides too weakly against divalent Cu and the metal, by about 0.1 eV for each Cu atom in our test against measurement. So it makes Cu₂O unstable against CuO and Cu, though the real one is stable.", "Without a U, r²SCAN can turn an insulating oxide or halide with moments into a metal.", "r²SCAN can give a metal moments that are too large, or that the real one lacks, and can choose the wrong order."], "caution": "The crystal's structure or ground state is in some doubt; see the notes after the results.", "structure": {"cell": {"a": 4.44, "c": 8.912}, "sites": [["Cu", "2a", 0, 0, 0], ["Cu", "4d", 0, 0.5, 0.25], ["Si", "2b", 0, 0, 0.5], ["O", "8i", 0.2137, 0.2137, 0.3947]], "relaxed_in": "r²SCAN", "starting_structure": "a calculated one from the Open Quantum Materials Database"}, "values": {"plasma_frequency_eV": 0.96, "rms_fermi_velocity_1e5_m_per_s": 0.83, "resistivity_times_mean_free_path_1e-16_ohm_m2": 47.1, "lowest_plasma_frequency_eV": 0.73, "highest_plasma_frequency_eV": 1.06, "resistivity_times_mean_free_path_along_best_axis_1e-16_ohm_m2": 40.2, "resistivity_times_mean_free_path_along_worst_axis_1e-16_ohm_m2": 72.0, "spin_polarisation_of_current_percent": -100}, "ground_state": {"method": "r²SCAN", "program": "dft", "energy_above_hull_meV_per_atom": 144, "magnetic_order": "ferromagnetic", "kind_of_order_is_decided_in_this_method": false}, "notes_on_the_results": {"notes": ["The plasma frequency is 1.06 eV in the ab plane and 0.73 along c, with a root mean square of 0.96.", "The resistivity times λ is 40.2 × 10⁻¹⁶ Ω m² in the ab plane and 72.0 along c, with a harmonic mean of 47.1.", "The mean plasma frequency is 0.00 eV for the majority spin and 0.96 eV for the minority spin, which add in squares. In these sums the two spins have 0.00 and 0.57 states per eV and atom. With one relaxation time, the current's spin polarisation is 100%, in favour of the minority spin.", "The remaining notes are on the crystal's structure and ground state.", "The magnetic order is undecided, since the lowest states are too close to rank with confidence.", "The Cu ions lie on a symmetry axis and, by a rough count from the net moment, may have their d level partly filled, and no run started from a Jahn–Teller distortion that alternates from ion to ion. So r²SCAN could have missed a gap that needs such a distortion, or an order of the orbitals or charges."]}, "run_times": {"this_property": ["r²SCAN single point with band energies, 5 runs (8 atoms, 1,024 k-points, spin-polarised): from 12 s (bands at 89 k-points) to 33 s (bands at 528 k-points) on 16 vCPUs (AMD EPYC), summing to 96 s.", "BoltzTraP2, band interpolation and Boltzmann transport, 3 runs (8 atoms, 9 bands): from 6 s (89 irreducible k-points) to 7 s (528 irreducible k-points) on 4 vCPUs (AMD EPYC), summing to 19 s.", "Together these used 27 vCPU-minutes."]}}